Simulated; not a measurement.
{"formula": "CuMgMn3O8", "space_group": "Cm", "property": "electric field gradients and quadrupole couplings", "method": {"name": "r²SCAN+U (U = 3 eV on Cu and 1.7 eV on Mn)", "program": "dft", "known_error": "In our tests on 74 crystals, none a known magnet or with a U, 83 quadrupole couplings lay typically 10% from the measured ones, but small ones can be far off, and in four salts with nearly degenerate d orbitals Fe's Mössbauer splittings were mostly 1.6 to 3 times too large."}, "notes": ["The gradients are for atoms at rest. Vzz is the tensor's principal value of largest size. A coupling is the size of eQVzz/h, for the isotope's tabulated quadrupole moment Q (Stone, IAEA, INDC(NDS)-0833, 2021). A site's number counts its element's sites in the structure's order.", "The gradients are those of the magnetic state, whose order, uneven filling of the orbitals or slight distortion can give a site a gradient or an asymmetry that the structure's symmetry forbids. Where it makes a site's atoms differ, the largest is given. An NQR line leaves out the hyperfine field of that order, which would split it.", "The remaining notes are on the crystal's structure and ground state.", "In our tests on ten oxides and oxychlorides of divalent Cu, the gap in r²SCAN with a U missed measured ones by 0.4 eV on average, and was from 1.0 too narrow to 0.4 too wide.", "r²SCAN+U can choose the wrong magnetic order, or give one to a crystal that really has none.", "Where Cu is beyond divalent, the gap and the moments can be false: r²SCAN with a U gave both to LaCuO₃, whose films are paramagnetic metals (Wang et al., arXiv:2504.07369, 2025)."], "caution": "Some of these results are doubtful; see the notes after them.", "values": {"sites": {"Cu": {"Vzz_1e21_V_per_m2": -18.6, "asymmetry": 0.22, "Vzz_axis": "at 86° to its shortest bond (to O)", "isotope": "63Cu", "quadrupole_coupling_size_MHz": 99.1, "highest_NQR_line_MHz": 49.9}, "Mg": {"Vzz_1e21_V_per_m2": -0.41, "asymmetry": 0.21, "isotope": "25Mg", "quadrupole_coupling_size_MHz": 1.96, "highest_NQR_line_MHz": 0.582}, "Mn1": {"Vzz_1e21_V_per_m2": 4.46, "asymmetry": 0.47, "isotope": "55Mn", "quadrupole_coupling_size_MHz": 35.6, "highest_NQR_line_MHz": 10.3}, "Mn2": {"Vzz_1e21_V_per_m2": 6.39, "asymmetry": 0.86, "isotope": "55Mn", "quadrupole_coupling_size_MHz": 51.0, "highest_NQR_line_MHz": 13.8}, "O1": {"Vzz_1e21_V_per_m2": -6.55, "asymmetry": 0.41, "isotope": "17O", "quadrupole_coupling_size_MHz": 4.05, "highest_NQR_line_MHz": 1.18}, "O2": {"Vzz_1e21_V_per_m2": -1.75, "asymmetry": 0.02, "isotope": "17O", "quadrupole_coupling_size_MHz": 1.08, "highest_NQR_line_MHz": 0.324}, "O3": {"Vzz_1e21_V_per_m2": -3.35, "asymmetry": 0.26, "isotope": "17O", "quadrupole_coupling_size_MHz": 2.07, "highest_NQR_line_MHz": 0.613}, "O4": {"Vzz_1e21_V_per_m2": -8.64, "asymmetry": 0.36, "isotope": "17O", "quadrupole_coupling_size_MHz": 5.35, "highest_NQR_line_MHz": 1.56}, "O5": {"Vzz_1e21_V_per_m2": -4.22, "asymmetry": 0.23, "isotope": "17O", "quadrupole_coupling_size_MHz": 2.61, "highest_NQR_line_MHz": 0.775}, "O6": {"Vzz_1e21_V_per_m2": -6.24, "asymmetry": 0.38, "isotope": "17O", "quadrupole_coupling_size_MHz": 3.86, "highest_NQR_line_MHz": 1.13}}}, "structure": {"cell": {"a": 10.604, "b": 5.734, "c": 5.742, "beta": 126.61}, "sites": [["Cu", "2a", 0, 0, 0], ["Mg", "2a", 0.3848, 0, 0.6396], ["Mn", "2a", 0.998, 0, 0.4885], ["Mn", "4b", 0.2504, 0.2553, 0.9967], ["O", "2a", 0.2609, 0, 0.2226], ["O", "2a", 0.2305, 0, 0.7449], ["O", "2a", 0.7744, 0, 0.2471], ["O", "2a", 0.731, 0, 0.771], ["O", "4b", 0.0222, 0.2255, 0.765], ["O", "4b", 0.4697, 0.2771, 0.2239]], "relaxed_in": "r²SCAN+U (U = 3 eV on Cu and 1.7 eV on Mn)", "starting_structure": "a calculated one from the Materials Project"}, "ground_state": {"method": "r²SCAN+U", "program": "dft", "energy_above_hull_meV_per_atom": 63, "magnetic_order": "antiferromagnetic"}, "notes_on_the_results": {"notes": ["By Löwdin's projections, Cu's d orbitals hold 9.29 electrons, and dxy + dx²−y² − (dxz + dyz)/2 − dz² is −0.64, with z along the axis of Vzz. These counts move charge from anions to cations, so they compare only between sites with like neighbours, and to about 0.03 electron. A positive imbalance makes Vzz more positive, but uneven p orbitals, which aren't counted, often outweigh it.", "Where the asymmetry is near 1, Vzz's sign and axis say little.", "The remaining notes are on the crystal's structure and ground state.", "Another structure of this formula, one from the Materials Project in space group C2/m, lies 6 meV per atom below the crystal.", "In rougher runs, whose k-points may differ, another magnetic order lies only 1.7 meV per Cu or Mn atom above the one that is given, and has a gap in r²SCAN+U that is about 0.4 eV narrower.", "The electrons with a U may settle in several states, and this is the lowest that a search found in this cell."]}, "run_times": {"this_property": ["r²SCAN+U single point with electric field gradients (26 atoms, 160 k-points, spin-polarised): 72 s on 16 vCPUs (AMD EPYC).", "r²SCAN+U single point (26 atoms, 160 k-points, spin-polarised): 53 s on 16 vCPUs (AMD EPYC).", "Together these used 33 vCPU-minutes."]}}